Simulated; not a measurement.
{"formula": "Ca2IrPt3Ge4", "space_group": "P-4m2", "property": "Bader charges", "method": {"name": "r²SCAN, with Bader's analysis of the density", "program": "our DFT code", "known_error": "In our tests on over 100 crystals, our DFT code's and VASP's mean charges of an element differed by 0.01 e in the median, and by about 0.3 e at most, in perchlorates, where our DFT code's match a calculation with all the electrons."}, "notes": ["Sites are numbered by element in the order of the structure's list, and are given only where an element's atoms differ by 0.05 e or more.", "A Bader charge is not an oxidation state: in a salt it's usually smaller, and in an alloy it also counts how the atoms share the space.", "Our own script averages the atoms' charges, and gives any maximum of the density on a bond between two like atoms of a non-metal or metalloid to those atoms.", "Electrons between the atoms, as in an electride, count as an atom's unless the density has a maximum there.", "The values leave out spin–orbit coupling."], "structure": {"cell": {"a": 4.168, "c": 10.562}, "sites": [["Ca", "2g", 0, 0.5, 0.2509], ["Ir", "1a", 0, 0, 0], ["Pt", "1b", 0.5, 0.5, 0], ["Pt", "2g", 0, 0.5, 0.6343], ["Ge", "1c", 0.5, 0.5, 0.5], ["Ge", "1d", 0, 0, 0.5], ["Ge", "2g", 0, 0.5, 0.8673]], "relaxed_in": "r²SCAN", "starting_structure": "a calculated one from the Alexandria database"}, "values": {"mean_charges_e": {"Ca": 1.45, "Ir": -0.77, "Pt": -1.16, "Ge": 0.34}, "charges_of_unlike_sites_e": {"Pt1": -0.84, "Pt2": -1.33, "Ge1": 0.38, "Ge2": 0.38, "Ge3": 0.31}, "mean_basin_volumes_Å3": {"Ca": 13.2, "Ir": 22.1, "Pt": 24.0, "Ge": 15.8}}, "ground_state": {"method": "r²SCAN", "program": "our DFT code", "energy_above_hull_meV_per_atom": 9, "magnetic_order": "none"}, "run_times": {"this_property": ["Our DFT code, r²SCAN single point with Bader charges (10 atoms, 486 k-points): 34 s on 4 vCPUs (AMD EPYC)."]}}